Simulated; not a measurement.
{"formula": "Cs3YTh2S6", "space_group": "C2/m", "property": "plasma frequency and Fermi velocity", "method": {"name": "r²SCAN+rVV10", "program": "The DFT code and BoltzTraP2 26.3.1", "known_error": "In our tests on 28 metals, its plasma frequencies missed the measured ones by 13% in the median and were mostly too high, most of all in the magnets Fe and FeSn, at 1.7 and 2.6 times the measured."}, "notes": ["BoltzTraP2 interpolated the bands from 1208 irreducible k-points. The sums over the Fermi surface are at 300 K, without spin–orbit coupling. The plasma frequency is Drude's, unscreened. All electrons are taken to have one mean free path λ, which isn't calculated. Correlations that make electrons heavier are left out."], "structure": {"cell": {"a": 7.117, "b": 12.329, "c": 8.42, "beta": 106.35}, "sites": [["Cs", "2a", 0, 0, 0], ["Cs", "4g", 0, 0.3328, 0], ["Y", "2d", 0, 0.5, 0.5], ["Th", "4h", 0, 0.1666, 0.5], ["S", "4i", 0.234, 0, 0.6897], ["S", "8j", 0.2274, 0.3354, 0.6893]], "relaxed_in": "r²SCAN+rVV10", "starting_structure": "a calculated one from the Alexandria database"}, "values": {"plasma_frequency_eV": 2.49, "rms_fermi_velocity_1e5_m_per_s": 3.7, "resistivity_times_mean_free_path_1e-16_ohm_m2": 30.5, "lowest_plasma_frequency_eV": 1.6, "highest_plasma_frequency_eV": 2.84, "resistivity_times_mean_free_path_along_best_axis_1e-16_ohm_m2": 23.8, "resistivity_times_mean_free_path_along_worst_axis_1e-16_ohm_m2": 66.0}, "ground_state": {"method": "r²SCAN+rVV10", "program": "dft", "energy_above_hull_meV_per_atom": 42, "magnetic_order": "none"}, "notes_on_the_results": {"notes": ["The plasma frequency is 2.84 eV along b, 2.82 along a and 1.60 normal to the ab plane, with a root mean square of 2.49. On their own k-mesh, these sums have 0.51 states per eV and atom at the Fermi level.", "The resistivity times λ is 23.8 × 10⁻¹⁶ Ω m² along b, 24.2 along a and 66.0 normal to the ab plane, with a harmonic mean of 30.5."]}, "run_times": {"this_property": ["r²SCAN+rVV10 single point with band energies, 7 runs (12 atoms, 180 k-points): from 9 s (bands at 160 k-points) to 33 s (bands at 320 k-points) on 16 vCPUs, summing to 2.8 min.", "BoltzTraP2, band interpolation and Boltzmann transport, 4 runs (12 atoms, 4 bands): from 2 s (72 irreducible k-points) to 6 s (1,208 irreducible k-points) on 4 vCPUs (Intel Xeon), summing to 14 s.", "Together these used 46 vCPU-minutes."]}}